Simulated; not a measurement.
{"formula": "LaAu", "space_group": "Cmcm", "property": "relaxed structure and formation energy", "method": {"name": "r²SCAN", "program": "our DFT code", "known_error": "On alloys and other crystals with few anions or none in our tests, it missed measured formation enthalpies by 0.05 eV per atom and volumes by 1.5% on average."}, "notes": ["A learned potential took the relaxation's first steps, and DFT finished it. No distortion of lower symmetry was looked for, except any that an order of spins or orbitals brings, so the crystal may be unstable against one.", "The values with spin–orbit coupling rest on a further run, with no atom moved. All the others leave it out. In our tests on six compounds, our DFT code and VASP differed by 0.01 eV per atom on average in the coupling's effect on the formation energy.", "The hull is built from a list of measured and predicted phases of these elements, in the same method. Most of those were relaxed by a learned potential and then loosely by DFT, which in a few left the potential's cell as it was.", "In our tests the cohesive energies of 22 transition metals missed by 0.4 eV per atom on average, and a compound carries its elements' errors in proportion.", "The states at the Fermi level are averaged over about 0.1 eV.", "The formation energy is relative to double hcp La and fcc Au."], "values": {"formation_energy_eV_per_atom": -0.901, "energy_above_hull_meV_per_atom": 0, "cohesive_energy_eV_per_atom": 4.58, "band_gap_eV": 0.0, "states_at_fermi_level_per_eV_per_atom": 0.63, "unenhanced_sommerfeld_coefficient_mJ_per_K2_per_mol_of_atoms": 1.49, "density_g_per_cm3": 10.06, "volume_Å3_per_atom": 27.73, "magnetic_order": "none", "formation_energy_with_spin_orbit_eV_per_atom": -0.929, "band_gap_with_spin_orbit_eV": 0.0, "states_at_fermi_level_with_spin_orbit_per_eV_per_atom": 0.63, "dimensions_of_bonding": 3, "is_polar": false, "nearest_neighbours_Å": {"Au–Au": 3.14, "La–Au": 3.17}, "neighbours": {"La": "7 Au (4 at 3.17, 1 at 3.21 and 2 at 3.25 Å) and 8 La (2 at 3.94, 2 at 3.99 and 4 at 4.10 Å)", "Au": "2 Au at 3.14 Å and 7 La (4 at 3.17, 1 at 3.21 and 2 at 3.25 Å)"}, "lowest_mixture_of_other_formulas": [{"formula": "La3Au4", "space_group": "R-3", "share_of_atoms": 0.7, "formation_energy_eV_per_atom": -0.904, "structure_is_by_analogy": true}, {"formula": "La2Au", "space_group": "Pnma", "share_of_atoms": 0.3, "formation_energy_eV_per_atom": -0.632, "structure_is_from": "the Materials Project"}], "energy_above_that_mixture_meV_per_atom": -78}, "structure": {"cell": {"a": 3.992, "b": 11.548, "c": 4.811}, "sites": [["La", "4c", 0, 0.1349, 0.25], ["Au", "4c", 0, 0.4128, 0.25]], "relaxed_in": "r²SCAN", "before_relaxation": {"source": "a calculated one from the Materials Project", "space_group": "Cmcm", "cell": {"a": 3.993, "b": 11.561, "c": 4.793}, "sites": [["La", "4c", 0, 0.135, 0.25], ["Au", "4c", 0, 0.413, 0.25]]}}, "measured": ["The measured melting point is 1598 K, from the phase diagram (assessed by the Alloy Phase Diagram Program)."], "notes_on_the_results": {"notes": ["Another structure of this formula, one from the Materials Project in space group Pnma, lies 6 meV per atom above the crystal.", "The relaxed crystal is itself among the listed phases, one from the Materials Project, and the Materials Project or the COD lists a sample in its space group.", "No lower state came from starting with parallel or opposed spins."]}, "run_times": {"relaxation_and_ground_state": ["Our DFT code, r²SCAN single point, 10 runs: from 3 s (4 atoms, 270 k-points, light settings) to 89 s (8 atoms, 160 k-points, spin-polarised, light settings) on 4 vCPUs, summing to 3.9 min.", "Our DFT code, r²SCAN single point, 2 runs (8 atoms, 192 k-points, spin-polarised, light settings): 13 to 25 s each on 16 vCPUs (AMD EPYC).", "Our DFT code, r²SCAN relaxation (4 atoms, 320 k-points, 6 steps): 21 s on 4 vCPUs (AMD EPYC).", "Our DFT code, r²SCAN relaxation (4 atoms, 1,920 k-points, 6 steps): 37 s on 16 vCPUs (AMD EPYC).", "Our DFT code, r²SCAN single point with band energies (4 atoms, 420 k-points, bands at 318 k-points): 24 s on 4 vCPUs (Intel Xeon).", "Our DFT code, r²SCAN single point with density of states (4 atoms, 1,296 k-points): 50 s on 4 vCPUs (AMD EPYC).", "Our DFT code, r²SCAN+SOC single point with density of states (4 atoms, 1,296 k-points): 48 s on 16 vCPUs (AMD EPYC).", "Together these used 55 vCPU-minutes."]}}